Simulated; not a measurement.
{"formula": "MgPdSn2", "space_group": "P2_1/m", "property": "plasma frequency and Fermi velocity", "method": {"name": "r²SCAN", "program": "The DFT code and BoltzTraP2 26.3.1", "known_error": "In our tests on 28 metals, its plasma frequencies missed the measured ones by 13% in the median and were mostly too high, most of all in the magnets Fe and FeSn, at 1.7 and 2.6 times the measured."}, "notes": ["BoltzTraP2 interpolated the bands from 936 irreducible k-points. The sums over the Fermi surface are at 300 K, without spin–orbit coupling. The plasma frequency is Drude's, unscreened. All electrons are taken to have one mean free path λ, which isn't calculated. Correlations that make electrons heavier are left out.", "The remaining notes are on the crystal's structure and ground state.", "r²SCAN puts grey tin, the reference for Sn, about 0.1 eV per atom too far below white tin, the metal (against the real difference in Mehl et al., arXiv:2010.07168). So a metal's formation energy can be about 0.1 eV too high for each Sn atom, as our fit to measured intermetallics also finds, with a wide scatter. That changes its energy above the hull only where elemental Sn is a competing phase."], "values": {"plasma_frequency_eV": 5.33, "rms_fermi_velocity_1e5_m_per_s": 8.69, "resistivity_times_mean_free_path_1e-16_ohm_m2": 15.9, "lowest_plasma_frequency_eV": 4.31, "highest_plasma_frequency_eV": 5.87, "resistivity_times_mean_free_path_along_best_axis_1e-16_ohm_m2": 13.5, "resistivity_times_mean_free_path_along_worst_axis_1e-16_ohm_m2": 23.8}, "structure": {"cell": {"a": 4.151, "b": 8.312, "c": 5.287, "beta": 108.91}, "sites": [["Mg", "2e", 0.0641, 0.25, 0.1293], ["Pd", "2e", 0.7707, 0.25, 0.5555], ["Sn", "4f", 0.3422, 0.0473, 0.716]], "relaxed_in": "r²SCAN", "starting_structure": "a calculated one from the Alexandria database"}, "ground_state": {"method": "r²SCAN", "program": "dft", "energy_above_hull_meV_per_atom": 90, "magnetic_order": "none"}, "notes_on_the_results": {"notes": ["The plasma frequency is 5.87 eV at 19° from [101], 5.67 along b and 4.31 at 5° from [10−1], with a root mean square of 5.33. On their own k-mesh, these sums have 0.31 states per eV and atom at the Fermi level.", "The resistivity times λ is 13.5 × 10⁻¹⁶ Ω m² at 20° from the normal to the bc plane, 13.9 along b and 23.8 at 10° from [10−1], with a harmonic mean of 15.9."]}, "run_times": {"this_property": ["r²SCAN single point with band energies, 5 runs (8 atoms, 264 k-points): from 10 s (bands at 138 k-points) to 21 s (bands at 936 k-points) on 16 vCPUs (AMD EPYC), summing to 69 s.", "BoltzTraP2, band interpolation and Boltzmann transport, 3 runs (8 atoms, 5 bands): from 12 s (138 irreducible k-points) to 15 s (936 irreducible k-points) on 4 vCPUs (AMD EPYC), summing to 40 s.", "Together these used 21 vCPU-minutes."]}}